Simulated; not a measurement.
{"material": "amorphous SiO₂/largely crystalline HfO₂ with an oxide layer of 50% B and 50% Mg", "family": "dipole layers between amorphous silica and largely crystalline hafnia", "design": {"dopant": "Mg", "codopant": "B", "share": 50}, "added_cations_1e14_per_cm2": {"B": 3.63, "Mg": 3.63}, "method": "Learned potentials made this structure. NEP89 quenched the two films, and PET-MAD relaxed them, and then, with every mass set to 25 u, melted the middle of the stack at 5000 K, held it at 3200 K for 4.5 ps, cooled it to 1400 K in 9 ps and then to 100 K, and relaxed it. r²SCAN at 500 eV (PAW, Γ point, dipole correction) then relaxed it for up to 12 steps, towards 0.12 eV/Å. Atoms tagged 0 stayed where the potentials put them, and those tagged 2 moved as one body. The undoped stacks' and crystalline oxides' values were calculated beforehand in the DFT code, with the same PAW files. A threshold shift is the vacuum step of a blank, which is the same stack with a layer of HfO₂, less this stack's.", "check_against_measurements": "This method missed its check: for six elements, differences between mean shifts were 0.32 V off, where 0.25 was allowed and predicting no change gives 0.44. That supports a large change's direction, and not its size. The other quantities are unchecked.", "limits": "There is no silicon channel, gate metal or fixed charge, and the layer was put at the interface by hand. The potentials have no explicit long-range electrostatics. PET-MAD's energies favour large dipoles more than r²SCAN's do, so it probably exaggerates differences between layers. The slab's free faces can set its gap. The melt's height is fixed by an assumed volume for each oxide, which the added thickness mostly repeats.", "note": "This is one small glass. Its step scatters from glass to glass by 0.6 to 1.2 V, depending on the layer, so only the mean of many is a prediction. A state's shares are as the DFT code divides it among the atoms, and another division would give other shares.", "zero_of_the_shifts": "The blank only adds HfO₂ to HfO₂, which should shift nothing, yet its vacuum step lies 0.26 ± 0.05 V from that of the stack with no layer, for an unknown cause. So the zero of these shifts is unsure by about that much, and those from the blank were mostly more negative than the measured ones. This layer's mean shift is negative from the blank and positive from the stack with no layer, so the calculation doesn't show which way it moves a threshold.", "threshold_shift_of_all_cells_V": {"mean": -0.23, "standard_error": 0.079, "cells": 127, "mean_from_the_stack_with_no_layer": 0.039}, "r2SCAN": {"vacuum_step_hafnia_less_silica_eV": 0.141, "slab_gap_eV": 4.11, "highest_filled_state_shares": {"O": 0.96, "Si": 0.0, "Hf": 0.04, "B": 0.0, "Mg": 0.0}, "lowest_empty_state_shares": {"O": 0.7, "Si": 0.27, "Hf": 0.01, "B": 0.0, "Mg": 0.01}, "threshold_shift_V": -1.726, "largest_force_left_eV_per_angstrom": 0.058, "dopants": {"B": {"effective_coordination_number": 2.98, "oxygen_bond_angstrom": 1.385, "share_of_its_oxygens_on_Si": 0.18, "share_of_its_oxygens_on_Hf": 0.64}, "Mg": {"effective_coordination_number": 4.2, "oxygen_bond_angstrom": 2.021, "share_of_its_oxygens_on_Si": 0.29, "share_of_its_oxygens_on_Hf": 0.71}}, "Si_O_Si_bridges": 45, "oxygens_on_one_Si": 6, "O_O_bonds": 0}, "structure_from_the_learned_potentials": {"cell_angstrom": [10.5, 10.5, 28.0], "elements": "O O Si O O O O Si O O O Si O O O Si O Si Si O O O O O O O Si O Si Si O O O Si O O Si O Si O Si O O O O Si O O Si O Si O O O O Si O O Si O O Si Si O O Si Si O Si Si O O O Hf O Hf O Hf Hf Hf Hf Hf O O O O O Hf O O O O O O O Hf O Hf O Hf O Hf O O Hf O Hf O Hf O O O Hf O O O O Hf O O O O O Hf O Hf Hf O O O Hf O Hf O O O O Hf O Hf O O O O O B Mg B O O O Mg Mg O O O O B Mg O O B", "tags": "011101100111100111110100110110010101000001100110000011000111101100001101111222121222221211121211222122211122121111222122121211211211111122222121111111111111111111", "positions_angstrom": [[8.967, 6.445, 8.126], [10.178, 0.049, 13.165], [2.337, 2.831, 11.524], [4.94, 6.779, 9.703], [9.405, 0.626, 8.012], [5.669, 2.034, 17.281], [9.34, 4.833, 10.271], [9.169, 3.607, 6.257], [5.308, 5.463, 5.298], [6.14, 1.973, 10.741], [7.924, 8.498, 12.702], [7.474, 7.224, 11.817], [3.517, 7.866, 11.692], [7.286, 8.563, 7.89], [1.901, 3.538, 7.539], [0.706, 0.292, 11.986], [8.282, 0.685, 10.27], [2.04, 4.366, 8.924], [9.5, 10.499, 9.481], [2.792, 9.469, 9.615], [4.008, 9.13, 7.378], [3.634, 4.689, 9.057], [6.119, 5.39, 7.731], [0.86, 5.498, 8.799], [4.533, 10.308, 11.333], [5.144, 9.976, 17.018], [3.455, 10.267, 8.374], [8.319, 2.994, 11.824], [3.204, 9.367, 11.168], [6.698, 5.622, 6.179], [3.082, 10.198, 5.217], [0.269, 0.329, 10.427], [2.336, 0.606, 7.55], [7.221, 9.747, 13.521], [7.866, 4.524, 5.832], [1.385, 1.758, 12.274], [9.377, 0.523, 6.385], [7.292, 7.122, 5.823], [1.704, 3.716, 5.936], [3.676, 7.601, 5.083], [1.979, 0.696, 5.955], [1.951, 9.756, 12.089], [5.888, 7.178, 12.136], [3.804, 6.419, 7.263], [4.608, 0.813, 8.897], [4.19, 4.445, 13.172], [7.295, 0.602, 12.616], [8.884, 2.026, 5.933], [8.414, 7.812, 8.8], [9.402, 3.874, 7.842], [4.685, 5.792, 8.454], [0.396, 0.261, 5.808], [1.626, 3.663, 10.352], [2.885, 3.465, 12.94], [2.661, 4.949, 5.373], [9.754, 5.168, 8.747], [0.123, 4.007, 5.575], [7.956, 5.735, 12.251], [7.573, 1.594, 11.402], [4.161, 5.281, 11.774], [7.744, 7.413, 10.236], [7.172, 8.71, 6.256], [8.941, 4.519, 11.807], [3.585, 2.153, 10.826], [8.358, 9.813, 5.887], [4.127, 9.036, 5.762], [3.829, 6.07, 5.68], [2.122, 2.226, 5.379], [4.617, 6.739, 11.284], [4.792, 1.176, 10.463], [5.762, 9.239, 5.59], [9.542, 8.892, 9.22], [7.259, 6.473, 18.049], [7.543, 2.846, 16.769], [0.147, 8.732, 15.421], [3.907, 9.407, 21.382], [0.405, 5.526, 22.862], [2.154, 1.571, 22.486], [9.851, 0.2, 15.176], [7.402, 4.163, 21.392], [5.714, 5.585, 18.809], [2.155, 6.823, 22.49], [9.145, 5.574, 20.911], [7.407, 7.971, 22.917], [9.142, 0.323, 20.899], [0.404, 7.969, 22.913], [3.444, 0.015, 14.468], [0.404, 4.16, 21.388], [4.084, 6.864, 18.803], [6.901, 4.321, 15.178], [7.399, 9.651, 19.077], [5.657, 8.293, 21.102], [3.746, 2.291, 15.619], [2.154, 5.572, 20.907], [9.999, 7.065, 18.31], [0.352, 8.613, 17.59], [7.402, 2.718, 22.915], [7.404, 9.409, 21.382], [9.151, 3.047, 21.099], [8.958, 5.466, 18.74], [9.154, 8.293, 21.098], [0.403, 9.408, 21.384], [7.399, 0.276, 22.857], [1.531, 2.109, 17.832], [3.753, 8.373, 17.524], [3.906, 1.624, 18.922], [9.15, 1.572, 22.485], [5.653, 3.046, 21.101], [2.195, 0.48, 18.819], [5.656, 5.575, 20.909], [3.956, 9.628, 19.252], [9.165, 4.114, 17.227], [3.806, 3.083, 17.482], [9.257, 9.987, 17.387], [3.906, 0.273, 22.855], [2.156, 3.044, 21.096], [0.405, 2.716, 22.908], [0.428, 3.171, 16.472], [5.652, 0.324, 20.897], [3.905, 7.968, 22.913], [7.289, 4.212, 19.266], [2.155, 8.294, 21.098], [1.971, 7.153, 17.386], [5.656, 6.822, 22.495], [3.995, 5.32, 14.472], [5.054, 0.666, 15.393], [5.652, 1.569, 22.485], [2.198, 9.721, 17.233], [3.758, 4.33, 19.27], [0.396, 0.276, 22.855], [5.663, 0.504, 18.721], [5.165, 4.62, 17.15], [2.181, 5.608, 18.782], [0.654, 9.629, 19.281], [0.846, 1.676, 15.198], [4.455, 7.477, 15.891], [7.401, 5.526, 22.873], [9.153, 6.824, 22.494], [3.901, 2.716, 22.915], [3.905, 4.16, 21.389], [2.152, 0.321, 20.902], [10.143, 4.604, 12.904], [3.904, 5.526, 22.864], [0.442, 4.649, 19.237], [8.037, 10.078, 14.858], [8.232, 10.402, 18.239], [2.475, 1.688, 14.238], [6.341, 3.336, 14.418], [5.538, 3.546, 13.311], [5.705, 9.549, 14.043], [9.124, 1.979, 15.994], [5.534, 5.801, 15.637], [2.448, 5.94, 15.595], [6.573, 2.063, 14.885], [0.713, 4.742, 15.032], [10.357, 6.733, 14.059], [2.032, 7.574, 14.481], [0.056, 5.36, 13.999], [3.806, 8.578, 14.271], [7.72, 1.195, 18.143], [2.257, 4.478, 17.042], [0.701, 7.708, 14.61]]}, "structure_after_r2SCAN": {"cell_angstrom": [10.5, 10.5, 28.0], "elements": "O O Si O O O O Si O O O Si O O O Si O Si Si O O O O O O O Si O Si Si O O O Si O O Si O Si O Si O O O O Si O O Si O Si O O O O Si O O Si O O Si Si O O Si Si O Si Si O O O Hf O Hf O Hf Hf Hf Hf Hf O O O O O Hf O O O O O O O Hf O Hf O Hf O Hf O O Hf O Hf O Hf O O O Hf O O O O Hf O O O O O Hf O Hf Hf O O O Hf O Hf O O O O Hf O Hf O O O O O B Mg B O O O Mg Mg O O O O B Mg O O B", "tags": "011101100111100111110100110110010101000001100110000011000111101100001101111222121222221211121211222122211122121111222122121211211211111122222121111111111111111111", "positions_angstrom": [[8.967, 6.445, 8.126], [10.161, 0.079, 13.126], [2.353, 2.838, 11.514], [4.943, 6.799, 9.681], [9.405, 0.626, 8.012], [5.766, 2.043, 17.221], [9.341, 4.831, 10.262], [9.169, 3.607, 6.257], [5.308, 5.463, 5.298], [6.153, 1.972, 10.723], [7.973, 8.487, 12.69], [7.497, 7.221, 11.812], [3.534, 7.873, 11.67], [7.286, 8.563, 7.89], [1.901, 3.538, 7.539], [0.709, 0.302, 11.969], [8.279, 0.672, 10.252], [2.038, 4.367, 8.925], [9.507, 10.496, 9.479], [2.792, 9.463, 9.606], [4.008, 9.13, 7.378], [3.633, 4.691, 9.047], [6.119, 5.39, 7.731], [0.86, 5.498, 8.799], [4.518, 10.323, 11.329], [5.231, 9.986, 16.93], [3.455, 10.267, 8.374], [8.336, 2.989, 11.8], [3.198, 9.373, 11.163], [6.698, 5.622, 6.179], [3.082, 10.198, 5.217], [0.282, 0.346, 10.403], [2.336, 0.606, 7.55], [7.279, 9.746, 13.501], [7.866, 4.524, 5.832], [1.415, 1.753, 12.246], [9.377, 0.523, 6.385], [7.292, 7.122, 5.823], [1.704, 3.716, 5.936], [3.676, 7.601, 5.083], [1.979, 0.696, 5.955], [1.933, 9.744, 12.069], [5.909, 7.188, 12.114], [3.804, 6.419, 7.263], [4.608, 0.813, 8.897], [4.234, 4.445, 13.131], [7.308, 0.595, 12.587], [8.884, 2.026, 5.933], [8.414, 7.812, 8.8], [9.402, 3.874, 7.842], [4.685, 5.792, 8.454], [0.396, 0.261, 5.808], [1.621, 3.658, 10.342], [2.914, 3.481, 12.913], [2.661, 4.949, 5.373], [9.754, 5.168, 8.747], [0.123, 4.007, 5.575], [7.972, 5.732, 12.24], [7.585, 1.593, 11.385], [4.192, 5.283, 11.73], [7.748, 7.413, 10.228], [7.172, 8.71, 6.256], [8.955, 4.514, 11.802], [3.601, 2.183, 10.794], [8.358, 9.813, 5.887], [4.127, 9.036, 5.762], [3.829, 6.07, 5.68], [2.122, 2.226, 5.379], [4.635, 6.751, 11.268], [4.797, 1.185, 10.461], [5.762, 9.239, 5.59], [9.548, 8.889, 9.208], [7.364, 6.512, 18.022], [7.62, 2.906, 16.749], [0.202, 8.752, 15.333], [4.012, 9.392, 21.285], [0.51, 5.511, 22.765], [2.259, 1.556, 22.388], [9.887, 0.243, 15.164], [7.507, 4.148, 21.295], [5.819, 5.596, 18.727], [2.26, 6.808, 22.393], [9.25, 5.558, 20.813], [7.512, 7.956, 22.82], [9.248, 0.308, 20.802], [0.51, 7.954, 22.816], [3.533, 0.033, 14.391], [0.509, 4.145, 21.29], [4.186, 6.86, 18.708], [6.991, 4.371, 15.067], [7.506, 9.668, 18.966], [5.763, 8.278, 21.004], [3.841, 2.304, 15.547], [2.259, 5.557, 20.81], [10.108, 7.078, 18.231], [0.452, 8.621, 17.5], [7.507, 2.703, 22.818], [7.509, 9.394, 21.285], [9.256, 3.032, 21.001], [9.062, 5.488, 18.666], [9.259, 8.278, 21.001], [0.508, 9.393, 21.286], [7.504, 0.261, 22.759], [1.574, 2.105, 17.769], [3.843, 8.38, 17.454], [3.991, 1.617, 18.819], [9.255, 1.557, 22.387], [5.758, 3.031, 21.004], [2.282, 0.488, 18.733], [5.761, 5.56, 20.811], [4.059, 9.626, 19.158], [9.258, 4.171, 17.128], [3.922, 3.096, 17.411], [9.37, 10.035, 17.299], [4.011, 0.258, 22.758], [2.261, 3.028, 20.998], [0.51, 2.701, 22.81], [0.501, 3.198, 16.426], [5.757, 0.308, 20.8], [4.01, 7.953, 22.815], [7.391, 4.188, 19.135], [2.26, 8.278, 21.001], [2.062, 7.161, 17.312], [5.761, 6.807, 22.398], [4.061, 5.342, 14.416], [5.149, 0.68, 15.319], [5.758, 1.554, 22.388], [2.297, 9.736, 17.138], [3.864, 4.33, 19.171], [0.501, 0.261, 22.758], [5.765, 0.502, 18.638], [5.304, 4.62, 17.058], [2.277, 5.603, 18.697], [0.752, 9.616, 19.184], [0.9, 1.7, 15.143], [4.543, 7.492, 15.817], [7.506, 5.511, 22.775], [9.258, 6.808, 22.397], [4.006, 2.7, 22.817], [4.01, 4.145, 21.292], [2.257, 0.306, 20.805], [10.173, 4.6, 12.871], [4.01, 5.51, 22.767], [0.544, 4.638, 19.128], [8.067, 10.112, 14.844], [8.336, 10.443, 18.152], [2.542, 1.686, 14.227], [6.414, 3.37, 14.351], [5.582, 3.55, 13.247], [5.764, 9.524, 13.995], [9.179, 2.025, 15.94], [5.628, 5.832, 15.552], [2.523, 5.962, 15.534], [6.642, 2.106, 14.833], [0.784, 4.781, 14.972], [10.429, 6.756, 13.966], [2.1, 7.596, 14.42], [0.115, 5.383, 13.942], [3.874, 8.591, 14.238], [7.829, 1.236, 18.083], [2.363, 4.478, 16.954], [0.767, 7.736, 14.532]]}, "run_times": ["melt and quench of 2 cells with the learned potential PET-MAD, 64 runs (162 atoms): 2,674 to 4,575 s each on 4 vCPUs (AMD EPYC, Intel Xeon).", "r²SCAN relaxation, 128 runs (162 atoms): 99 to 1,332 s each on 16 vCPUs (AMD EPYC, Intel Xeon).", "HSE06 single point, 4 runs (162 atoms): 365 to 832 s each on 16 vCPUs (AMD EPYC, Intel Xeon)."]}